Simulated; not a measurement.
{"formula": "LaRh2O6", "space_group": "P-31m", "property": "magnetocrystalline anisotropy and orbital moments", "method": {"name": "r²SCAN with spin–orbit coupling, in the projected form, by second variation", "program": "dft", "known_error": "Our tests hardly cover such a crystal, and so don't give its error. r²SCAN has no unique form for spins that can tilt. On 60 random magnets with small cells, in the DFT code but with older PAW data and coarser k-meshes, the spin–orbit part in its multicollinear form, which we trust less, differed from the projected form's by a median of 21%, and had the other sign for 6. In the projected form, second variation came within 10% of self-consistent runs for 56 of the 58 of those that had both."}, "notes": ["With 4d and 5d ions we have set three insulators against measurements, whose sizes are uncertain by a factor of two or three. For SrRu₂O₆ and NaOsO₃ r²SCAN gave the measured easy axis, but a smaller size, by up to about five times, or fifteen with canting left out. For (NH₄)₂ReF₆, with rubidium standing in for its ammonium, it gave about twice the size that a powder's susceptibility suggests, and the other sign.", "The anisotropy is for 0 K, and includes the dipolar energy. We haven't tested the orbital moments against measurements.", "The remaining notes are on the crystal's structure and ground state.", "r²SCAN can choose the wrong magnetic order, or give one to a crystal that really has none."], "caution": "The crystal's structure or ground state is in some doubt; see the notes after the results.", "structure": {"cell": {"a": 5.188, "c": 5.146}, "sites": [["La", "1a", 0, 0, 0], ["Rh", "2d", "1/3", "2/3", 0.5], ["O", "6k", 0.3691, 0, 0.2916]], "relaxed_in": "r²SCAN", "starting_structure": "a calculated one from the Alexandria database"}, "values": {"anisotropy_constant_MJ_per_m3": 2.21, "anisotropy_energy_meV_per_magnetic_atom": 0.83, "easy_axis": "c", "direction_is_clear_of_the_known_error": null, "orbital_moments_μB": {"spins along c": {"Rh": 0.052, "O": 0.01}, "spins along [1 −1 0]": {"Rh": 0.067, "O": 0.011}}}, "ground_state": {"method": "r²SCAN", "program": "dft", "energy_above_hull_meV_per_atom": 62, "magnetic_order": "antiferromagnetic"}, "notes_on_the_results": {"notes": ["In the calculated order, spins are parallel out to 3.00 Å, and opposed in all of the Rh–Rh pairs at 5.15 Å and in none at 5.19 Å. The real crystal's pattern can be another.", "These values may be far off, even in sign, since it is an insulator whose Rh has a d orbital of the minority spin that is 75% full.", "Spin–orbit coupling is added to the collinear state by second variation. In r²SCAN the spin moments within atomic spheres are Rh ±0.68, O ±0.18 μB. Without spin–orbit coupling, and on a rough k-mesh, the gap is about 0.2 eV.", "The easy axis comes out as c. Spins at right angles to it, along [1 −1 0], cost 0.83 meV per magnetic atom more, so K = 2.21 MJ/m³.", "In meV per magnetic atom, the energy along [1 −1 0] less that along c is made of +0.84 from spin–orbit coupling in second variation and −0.02 from the dipolar fields between the atoms (without a sample's shape). Half the change in each element's spin–orbit energy is La +0.08, Rh +0.80, O +0.01. That splits what two elements cause together equally between them, and would add up to the first part if second order were exact.", "Orbital moments are means over a site's atoms, projected on orthogonalised (Löwdin) atomic orbitals, in second variation, and positive where parallel to the atom's spin.", "The dipolar part is summed over the spin density of the run without spin–orbit coupling. It leaves out each atom's field on itself, taking an atom to be all the points that lie nearest to it.", "In its projected form, r²SCAN sees the spin density only along the direction that is being tested, so a tilt of the spins away from that direction has no exchange field.", "The finest k-mesh has 2,025 points, with a smearing of 0.05 eV. The directions are compared by their free energies at that smearing. The PAW data and the cutoff, of 594 eV, are the defaults of the DFT code.", "The remaining notes are on the crystal's structure and ground state.", "Without a U, the gap in r²SCAN of a compound with moments on an open d shell can be several times too narrow.", "The ground state leaves out spin–orbit coupling, which is strong on Rh, and can change or remove the moments, and with them the order and any gap."]}, "run_times": {"this_property": ["r²SCAN single point (18 atoms, 75 k-points, spin-polarised): 42 s on 4 vCPUs (Intel Xeon).", "NumPy and SciPy, dipolar sum over the spin density: 17 s on 4 vCPUs (Intel Xeon).", "r²SCAN single point with force-theorem magnetic anisotropy, continued from the converged state, 2 runs (18 atoms, 75 k-points, spin-polarised): 2.9 min (600-point k-mesh for the non-self-consistent bands) and 6.0 min (2,025-point k-mesh for the non-self-consistent bands) on 4 vCPUs (Intel Xeon).", "Together these used 39 vCPU-minutes."]}}